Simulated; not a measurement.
{"property": "binding energies and charge levels of a defect pair", "host": "In₀.₅Ga₀.₅As, with In and Ga in alternate (001) planes (the real alloy is mostly random)", "formula": "InGaAs2", "space_group": "P-4m2", "defect": "Sn on a site of In next to an interstitial H", "symbol": "Sn_In–H_i", "method": "The defects' values and the gaps are calculated by DFT, and not measured. The main ones are the hybrid HSE06's, with r²SCAN's beside them where those were obtained. The program is the DFT code (and for some runs version 0.2.0), a plane-wave PAW code, at 420 eV, with one mean-value k-point in each supercell. In every functional the cell is held at r²SCAN's lattice, and the host's sites and the distances between them are r²SCAN's. At each charge r²SCAN relaxed many starts in the small cell (sites, bonds made or broken, spins and random moves), and the best of those in the main cell. HSE06 then relaxed the best few at the charges that might be stable, with further starts where a carrier might settle on one atom. In the main cell the lowest states' energies add r²SCAN's change from that k-point to a 2×2×2 mesh. Charged cells have Kumagai and Oba's correction (Phys. Rev. B 89, 195205), by our own code, with the static permittivity. Band edges are the perfect crystal's in the same functional, a hybrid's from a coarse mesh plus r²SCAN's change to a fine one, and they aren't shifted to the measured gap. As a check of the size, r²SCAN's lowest structures were relaxed again in the large cell. There is no spin–orbit coupling, dispersion term or vibrational energy. Each run's spin is collinear and fixed. Open shells with no net spin were tried only on dangling bonds in a covalent crystal, or where some moments had turned over by themselves. Holes on separate anions were mostly tried only with parallel spins, so their net spin is undecided.", "known_error": "Against 60 measured levels of pairs, most of them in Si and none a deep one in an oxide, this method's HSE06 missed by 0.09 eV on average and by at most 0.42, so close levels or spins may be in the wrong order, and 14 of the 60 came out metastable or at or beyond a band's edge. Against 18 measured binding energies HSE06 missed by 0.21 eV on average and by at most 0.74, nearly always binding too strongly. Other functionals' values weren't checked against measurements. Levels in wide-gap oxides and nitrides are probably less sure, since they move with the share of exact exchange. The large cell moved about 95% of r²SCAN's levels and bindings by 0.09 eV or less, though it tends to move a layered host's further. Searching 61 defects again, with three times the random moves, found a lower state in HSE06 for 5 of them, by 0.2 to 0.5 eV, and at 7 of 183 stable charges.", "definitions": "The two parts are nearest neighbours of their kinds of site, and an interstitial lies beside its partner or on an atom beside it. A binding energy is the separate parts' energy less the pair's, so it's positive where they attract. At a fixed charge the parts share it in the cheapest way that their counted states allow, which may leave a hole (h⁺) or an electron (e⁻) to the crystal. At a given Fermi level each has its own stable charge, and electrons come and go at that level. A neutral defect is the lowest of its neutral state and its charged ones with their carriers given to the crystal, at the band's edge or self-trapped. Each charge has the lowest sites, shape and spin that were found for it, so a level may join states on unlike sites. Levels are thermodynamic. Stable charges, structures and unlabelled values are HSE06's. A level at or just beyond an edge is of a localised state, and may lie inside the real gap, above all where HSE06's is too narrow. Another functional's values are for the same charges, from its own valence band, and may lie outside its own gap. They're left out where no such state was obtained in it, or its lowest isn't counted. A state isn't counted if a carrier has over 30% of its weight spread on the far half of the atoms, so shallow, hydrogen-like levels are missing, and such a donor or acceptor shows as charged across the gap. Nor is one in which the host breaks down at an extreme charge, by joining its anions with more holes than the parts bring or by further atoms leaving their sites, though most that have a milder charge's shape do count, as do most pairs with v_O at +2. Such states weren't searched in full. A state's energy is its cell's less the perfect cell's, with its electrons exchanged at the valence band's top and no reservoir for its atoms. Its nearest atoms are in Å from its middle. An atom's moment is the spin in its share of the cell, which can be a neighbour's dangling bond's. A small v is a vacancy.", "notes_with_values_in_HSE06_unless_they_name_another_method": [], "band_gap_eV": {"HSE06": 0.63, "r2SCAN": 0.29}, "binding_energies": {"at_fixed_charge": [{"reaction": "Sn_In(+1) + H_i(+1) → Sn_In–H_i(+2)", "binding_eV": {"HSE06": -0.28, "r2SCAN": -0.27, "r2SCAN_in_the_large_cell": -0.27}}, {"reaction": "Sn_In(+1) + H_i(+1) + 2 e⁻ → Sn_In–H_i(0)", "binding_eV": {"HSE06": -0.01}}], "by_fermi_level_in_HSE06": [{"fermi_level": "the valence band's top", "reaction": "Sn_In(+1) + H_i(+1) → Sn_In–H_i(+2)", "binding_eV": {"HSE06": -0.28}}, {"fermi_level": "mid-gap", "reaction": "Sn_In(+1) + H_i(+1) → Sn_In–H_i(+2)", "binding_eV": {"HSE06": -0.28}}, {"fermi_level": "the conduction band's bottom", "reaction": "Sn_In(+1) + H_i(+1) + 2 e⁻ → Sn_In–H_i(0)", "binding_eV": {"HSE06": -0.01}}], "between_neutral_defects_in_HSE06": {"binding_eV": {"HSE06": -0.01}, "with_their_carriers_in_the_crystal": ["Sn_In(+1)", "H_i(+1)"]}}, "stable_charges_in_HSE06": [2, 0], "charge_transition_levels": [{"transition": "(+2/0)", "above_valence_band_eV": {"HSE06": 0.5, "r2SCAN": 0.28, "r2SCAN_in_the_large_cell": 0.28}, "below_conduction_band_in_HSE06_eV": 0.13}], "levels_of_metastable_charges_between": [{"transition": "(+1/0)", "above_valence_band_eV": {"HSE06": 0.1, "r2SCAN": -0.08}, "below_conduction_band_in_HSE06_eV": 0.53}], "parts_alone": {"Sn_In": {"stable_charges_in_HSE06": [1], "charge_transition_levels": []}, "H_i": {"stable_charges_in_HSE06": [1], "charge_transition_levels": []}}, "states": [{"method": "HSE06, with r²SCAN's change to the finer mesh in its energy", "charge": 2, "stable_for_fermi_levels_eV": [0.0, 0.5], "net_spin_μB": 0, "structure": "One Sn lies on a 4-fold site of In, with 4 As at 2.59 to 2.62 Å and 1 H at 3.19 Å. One H lies between the sites, with 1 As at 1.53 Å. Those two atoms are 3.19 Å apart. Of the host's other atoms, these have drawn apart: Ga–As from 2.48 to 3.57 Å.", "energy_eV": {"HSE06": -441.735}, "of_which_Kumagai_Oba_correction_eV": 0.35, "nearest_atoms": ["Sn 0.45 1.00 -1.16", "H -0.45 -1.00 1.16", "As 0.78 -1.17 0.27", "Ga -2.20 -1.19 2.22", "As 2.53 0.92 -2.71", "As -1.69 0.90 -2.66", "As 0.39 2.99 0.53", "As -1.71 0.93 3.31", "Ga 2.67 -1.15 1.95", "As -1.70 -3.30 3.31", "In 0.39 -3.38 -1.18", "As -3.89 -1.19 0.50"], "next_state_found": {"method": "HSE06, with r²SCAN's change to the finer mesh in its energy", "higher_by_eV": {"HSE06": 0.11}, "net_spin_μB": 0, "structure": "One H lies between the sites, with 1 As at 1.52 Å. One Sn lies on a 4-fold site of In, with 4 As at 2.61 to 2.65 Å and 1 H at 3.27 Å. Those two atoms are 3.27 Å apart. Of the host's other atoms, these have drawn apart: As–In from 2.62 to 3.61 Å."}}, {"method": "HSE06, with r²SCAN's change to the finer mesh in its energy", "charge": 1, "stable_for_fermi_levels_eV": null, "net_spin_μB": 1, "structure": "One Sn lies on a 4-fold site of In, with 4 As at 2.62 to 3.06 Å. One H lies between the sites, with 1 As at 1.55 Å. Those two atoms are 4.60 Å apart. Its largest moments, in μB, are 0.34 on Sn, 0.11 on H and 0.10 on As.", "energy_eV": {"HSE06": -440.837}, "of_which_Kumagai_Oba_correction_eV": 0.09}, {"method": "HSE06, with r²SCAN's change to the finer mesh in its energy", "charge": 0, "stable_for_fermi_levels_eV": [0.5, 0.63], "net_spin_μB": 0, "structure": "One H lies between the sites, with 1 Sn at 1.83 Å, 1 In at 2.48 Å and 2 Ga at 2.67 Å. One Sn lies 0.52 Å from a 4-fold site of In, with 1 H at 1.83 Å and 4 As at 2.60 to 2.88 Å. Those two atoms are 1.83 Å apart.", "energy_eV": {"HSE06": -440.741}, "of_which_Kumagai_Oba_correction_eV": 0, "nearest_atoms": ["H 0.00 -0.77 -0.49", "Sn 0.00 0.77 0.49", "In 0.00 -2.91 0.76", "As 2.18 1.26 -0.86", "As -2.18 1.26 -0.86", "As 0.00 -0.93 2.50", "Ga -2.07 -0.88 -2.17", "Ga 2.07 -0.88 -2.17", "As 0.00 3.06 2.24", "As -2.09 -2.96 -0.81", "As 2.09 -2.96 -0.81", "As 0.00 -0.86 -3.54"], "next_state_found": {"method": "HSE06, with r²SCAN's change to the finer mesh in its energy", "higher_by_eV": {"HSE06": 0.09}, "net_spin_μB": 0, "structure": "One H lies between the sites, with 1 Ga at 1.68 Å. One Sn lies on a 4-fold site of In, with 1 H at 2.38 Å and 4 As at 2.61 to 2.66 Å. Those two atoms are 2.38 Å apart."}}], "search": {"charges_tried": [-2, -1, 0, 1, 2, 3, 4], "r2SCAN_relaxations_in_the_small_cell": 392, "r2SCAN_relaxations_in_the_main_cell": 36, "HSE06_relaxations": 9}, "host_crystal": {"lattice": "relaxed in r²SCAN", "primitive_cell_Å": ["4.1527 0.0000 0.0000", "0.0000 4.1527 0.0000", "0.0000 0.0000 5.9236"], "atoms_Å": ["In 0.0000 0.0000 0.0000", "Ga 2.0764 2.0764 2.9618", "As 0.0000 2.0764 1.5987", "As 2.0764 0.0000 4.3249"], "static_permittivity_in_r2SCAN_xx_yy_zz": [13.7, 13.7, 13.3], "supercells": {"small": {"atoms": 64, "nearest_image_Å": 11.7}, "main": {"atoms": 216, "nearest_image_Å": 17.6, "matrix": [[3, -3, 0], [3, 3, 0], [0, 0, 3]], "k_point": [0.23, -0.23, -0.25]}, "large": {"atoms": 408, "nearest_image_Å": 24.2}}}, "run_times": ["search of many r²SCAN relaxations, four at a time, in the small cell, 11 runs (64 to 65 atoms): 1,380 to 2,891 s each on 16 vCPUs (AMD EPYC).", "r²SCAN relaxation, in the main cell, 37 runs: 7 to 20 s each on one H100.", "HSE06 band edges, in the primitive cell (4 atoms): 13 s on 32 vCPUs (AMD EPYC).", "r²SCAN band edges, in the primitive cell, 2 runs (4 atoms): 5 to 14 s each on 32 vCPUs (AMD EPYC).", "HSE06 relaxation, in the main cell, 10 runs: 19 to 53 s each on one H100.", "r²SCAN single point, in the main cell on 2×2×2 k-points, 19 runs: 11 to 23 s each on one H100.", "r²SCAN single point, in the main cell, 8 runs: 5 to 8 s each on one H100.", "r²SCAN relaxation, in the large cell, 3 runs: 15 to 18 s each on one H100."]}